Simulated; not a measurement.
{"step": "AlH(iPr-amd)* → AlH* + iPr-amd*", "abbreviations": {"iPr-amd": "N,N'-diisopropylacetamidinate, C8H17N2"}, "face": "Cu(111)", "about": "Part of a network of reactions for the thermal atomic layer deposition of Cu on itself. The slab was cut from the crystal at rev-vdW-DF2's lattice (a = 3.608 Å), and is 6.2 Å thick, with its lowest 50% of atoms held. In rev-vdW-DF2's tests of this slab with Cl, CO and an adatom, a finer k-mesh than the energies' moved an energy of adsorption by up to 0.02 eV (1.4%), a wider cell (where the site was the same) by 0.03 eV (2.2%), and more held layers by 0.04 eV (3.0%), where the percentages are of those energies' mean size.", "method": "Plane-wave PAW DFT in our DFT code. rev-vdW-DF2 made the structures and vibrations, from starts that learned potentials proposed, and r²SCAN+rVV10, optB88-vdW and RPBE are single points on those structures. optB88-vdW is close kin to rev-vdW-DF2, so their agreement shows little, and RPBE has no dispersion, so it binds large fragments too weakly. A star marks what is adsorbed. Each fragment is alone in its cell on a clean face, where a film that grows is crowded and rough. Energies are electronic, with no zero-point energy unless they say so. The slab is Cu100, with its lowest 50 atoms held, in a cell of 1.41 nm² by 25 Å, with a dipole correction. Its k-mesh is 2×2 shifted for structures and 3×3 shifted for energies, which are extrapolated from a Gaussian smearing of 0.2 eV. Each energy had a search for lower electronic states. rev-vdW-DF2's also tested for a magnet, and the other methods have spin only where it found one. Wavenumbers are with the slab held still, so by the reduced mass the stretch of a bond to one of its atoms is too low, by up to about half where that atom is much the lighter. Reactants and products are each at their lowest found, and apart, from runs that aren't among those timed here. Atoms count as bonded within 1.22 times the sum of their covalent radii plus 0.1 Å, and hollows of different stacking aren't told apart.", "search": "The learned potential PET-MAD began 32 scans, and refined the lowest, which it also tried at 24 other places. Another learned potential climbed from 32 copies of the lowest tops. DFT tried 3 of the lowest paths, and a lower one may exist. Moves between sites and conformers are taken to be faster than the step. One calculator jumped between all these structures, which is the likely cause of any warning on its trajectory's energy.", "known_errors": ["Against 15 barriers of small molecules on Ru, Rh, Ir and NiAl, derived from measurements (three are those of functionals that match molecular beams, one of them RPBE), the mean absolute error was 0.41 eV (46% of the mean size) in rev-vdW-DF2, 0.50 (55%) in r²SCAN+rVV10, 0.35 (39%) in optB88-vdW and 0.16 (18%) in RPBE. On average rev-vdW-DF2 put the 7 from the gas 0.56 eV (77%) too low, the 5 splittings on the surface 0.29 eV (31%) too low and the 3 recombinations 0.28 eV (22%) too high. In rev-vdW-DF2, 29 differences between them of over 0.2 eV (0.87 on average) were 58% off, and 86% had the right sign. So rev-vdW-DF2 missed our pass mark (0.2 eV and 25%, with differences under 50% off and 85% right in sign). RPBE met it. Trends between faces are barely tested. No measured case had a halogen, a precursor or a large ligand, or was on Mo or a silicide.", "In all 26 whole reactions that were checked against tabulated enthalpies (of metal halides, carbonyls and RuO₄), all four methods put the way from the gaseous precursor to the film too far uphill, by a mean 1.6 to 1.9 eV a molecule (47% to 57% of the mean size). Their spread doesn't show this error, and how it's shared among the steps is unknown.", "A random 162 steps were searched again on PET-MAD alone, about three times as hard and from another seed. In rev-vdW-DF2 its top was over 0.1 eV lower (about 14% of a typical barrier) in 24, and that much higher in 11. Only 10 of the lower ones were converged saddles that lead to the products, and those were at most 0.5 eV lower.", "As a test of the program alone, VASP made r²SCAN+rVV10 single points on the same structures for 1099 steps of smaller fragments without spin. Its barriers differed from our DFT code's by a mean 0.004 eV (0.6% of their mean size), and by at most 0.03."], "outcome": "The top is a saddle that was converged on DFT's forces, with a negative curvature along its mode. DFT relaxations from its two sides gave the structures before and after it. Those could stop at 0.05 eV/Å, so either may be a shelf and no true minimum. It's the highest point of a path of several stages, not all of which DFT followed.", "top_above_the_reactants_eV": {"rev-vdW-DF2": 1.58, "r²SCAN+rVV10": 1.58, "optB88-vdW": 1.59, "RPBE": 2.25, "range": "0.67 eV, 38% of their mean size (0.01 eV without RPBE)"}, "reaction_energy_eV": {"rev-vdW-DF2": 1.48, "r²SCAN+rVV10": 1.47, "optB88-vdW": 1.49, "RPBE": 2.02, "range": "0.55 eV, 34% of their mean size (0.02 eV without RPBE)", "signs": "agree"}, "rates": {"about": "By transition-state theory, at kT/h over the highest in free energy of the top and the two sides, with no tunnelling, diffusion or count of equivalent paths. Where two fragments meet, a constant is per site, and is to be multiplied by both coverages. The adsorbate's atoms vibrate harmonically on a rigid slab, with imaginary modes and those under 50 cm⁻¹ raised to that, which understates the entropy of what is loosely bound.", "°C": [200, 300, 400], "forward": {"rev-vdW-DF2_zero_point_change_to_the_top_eV": -0.04, "rev-vdW-DF2_prefactor_over_the_top_at_300_°C_per_s": "7.7e+11", "log10_rate_constant_per_s": {"rev-vdW-DF2": [-4.5, -1.6, 0.4], "r²SCAN+rVV10": [-4.6, -1.7, 0.4], "optB88-vdW": [-4.6, -1.7, 0.3], "RPBE": [-11.6, -7.5, -4.6], "range": [7.1, 5.9, 5.0], "range_without_RPBE": [0.1, 0.1, 0.1]}}, "backward": {"rev-vdW-DF2_zero_point_change_to_the_top_eV": -0.01, "rev-vdW-DF2_prefactor_over_the_top_at_300_°C_per_s": "2.3e+12", "log10_rate_constant_per_s": {"rev-vdW-DF2": [11.3, 11.5, 11.6], "r²SCAN+rVV10": [11.2, 11.4, 11.5], "optB88-vdW": [11.4, 11.5, 11.7], "RPBE": [10.0, 10.4, 10.7], "range": [1.4, 1.1, 1.0], "range_without_RPBE": [0.2, 0.1, 0.2]}}}, "in_rev-vdW-DF2": {"apart": {"AlH(iPr-amd)*": "Al to 3 Cu; H to 1 Cu", "AlH*": "Al to 3 Cu", "iPr-amd*": "N to 1 Cu (×2)"}, "along_the_path": {"before": {"eV_against_the_top_on_the_structures_mesh": -0.47, "parting_Al1–N18_Å": 1.98, "bonded": "Al to 3 Cu; N to 1 Cu (×2)"}, "top": {"eV_against_the_top_on_the_structures_mesh": 0.0, "parting_Al1–N18_Å": 3.53, "bonded": "Al to 4 Cu; N to 1 Cu (×2)"}, "after": {"eV_against_the_top_on_the_structures_mesh": -0.17, "parting_Al1–N18_Å": 5.19, "bonded": "Al to 3 Cu; N to 1 Cu (×2)"}}, "at_the_top": {"bonds_to_the_slab_Å": {"Al1–Cu(s)": [2.33, 2.37, 2.71, 2.86], "N7–Cu(s)": [1.98], "N18–Cu(s)": [1.99]}, "own_bonds_Å": {"C2–C6": 1.51, "C6–N7": 1.34, "N7–C8": 1.48, "C8–C10": 1.53, "C8–C14": 1.53, "C6–N18": 1.34, "N18–C19": 1.48, "C19–C21": 1.53, "C19–C25": 1.53, "Al1–H29": 1.6}, "bader_charge_e": 0.42, "bader_charges_e": {"Al1": 1.58, "C2": 0.02, "C6": 1.01, "N7": -1.1, "C8": 0.34, "C10": 0.02, "C14": 0.02, "N18": -1.1, "C19": 0.34, "C21": 0.02, "C25": 0.01}, "work_function_eV": {"clean": 5.04, "with_it": 4.17}, "d_band_centre_of_the_bonded_atoms_when_clean_eV": -2.45, "largest_move_of_a_slab_atom_Å": 0.18, "wavenumbers_cm-1": "37i 32 46 61 72 76 92 136 143 149 151 161 167 196 224 228 257 268 297 311 314 380 386 406 413 421 433 446 569 574 695 760 786 854 887 889 906 923 923 989 1007 1027 1106 1110 1112 1116 1143 1167 1267 1271 1297 1314 1338 1343 1351 1363 1366 1402 1411 1418 1420 1430 1433 1436 1439 1442 1448 1463 1467 1829 2684 2697 2918 2922 2935 2942 2968 2983 2986 2996 2996 3007 3011 3027 3031 3075 3113", "structure_Å": "Al1 0.00 0.00 1.84; C2 3.33 -1.03 4.34; H3 3.45 -2.03 4.75; H4 4.11 -0.40 4.76; H5 2.35 -0.65 4.67; C6 3.36 -1.05 2.82; N7 3.86 -0.01 2.14; C8 4.44 1.19 2.79; H9 4.64 1.86 1.92; C10 3.47 2.01 3.65; H11 2.51 2.13 3.13; H12 3.27 1.57 4.64; H13 3.90 3.01 3.82; C14 5.82 0.96 3.42; H15 6.29 1.94 3.62; H16 6.46 0.42 2.71; H17 5.79 0.40 4.36; N18 2.83 -2.08 2.16; C19 2.40 -3.34 2.81; H20 2.00 -3.94 1.95; C21 1.20 -3.25 3.76; H22 0.39 -2.66 3.31; H23 0.82 -4.27 3.94; H24 1.45 -2.81 4.74; C25 3.55 -4.19 3.34; H26 4.36 -4.25 2.59; H27 3.20 -5.22 3.53; H28 3.99 -3.81 4.27; H29 0.12 0.02 3.43; Cu(s) 0.02 -2.04 0.06; Cu(s) -1.32 0.11 -0.07; Cu(s) 1.36 0.14 -0.09; Cu(s) 0.03 2.26 0.09; Cu(s) 3.90 0.10 0.16; Cu(s) 2.61 -2.11 0.18"}}, "notes": ["Whatever has over nine atoms other than H is in a wider cell than the rest. Each energy is taken against its own cell's clean slab."], "run_times": ["a search for a fragment's poses with the learned potential PET-MAD (129 atoms): 2,887 s on 16 vCPUs (Intel Xeon).", "a search for a step's saddles with the learned potential PET-MAD (129 atoms): 3,138 s on 16 vCPUs (Intel Xeon).", "rev-vdW-DF2 search for a saddle and its ends in our DFT code, with the learned potential PET-MAD choosing the steps, 2 runs (129 atoms): 1,845 to 3,779 s each on 16 vCPUs (Intel Xeon).", "rev-vdW-DF2 relaxation of a slab in our DFT code (100 atoms): 52 s on 16 vCPUs (AMD EPYC).", "rev-vdW-DF2 single point on a slab in our DFT code, with a search for lower electronic states, 3 runs (100 to 129 atoms): 39 to 2,556 s each on 16 vCPUs (AMD EPYC, Intel Xeon).", "r²SCAN+rVV10 single point on a slab in our DFT code, with a search for lower electronic states, 2 runs (100 to 129 atoms): 264 to 684 s each on 16 vCPUs (AMD EPYC, Intel Xeon).", "optB88-vdW single point on a slab in our DFT code, with a search for lower electronic states, 2 runs (100 to 129 atoms): 194 to 222 s each on 16 vCPUs (AMD EPYC, Intel Xeon).", "RPBE single point on a slab in our DFT code, with a search for lower electronic states, 2 runs (100 to 129 atoms): 115 to 118 s each on 16 vCPUs (AMD EPYC, Intel Xeon).", "searches for saddles and their ends with a learned potential, and not DFT (129 atoms): 16 s on one shared H100.", "rev-vdW-DF2 force constants of an adsorbate by finite differences in our DFT code, 5 runs (129 atoms): 1,819 to 3,890 s each on 16 vCPUs (Intel Xeon)."]}